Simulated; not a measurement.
{"formula": "In6Ga8Sn", "space_group": "R-3", "property": "optical response and colour of a metal", "method": {"name": "r²SCAN", "program": "dft", "known_error": "In our tests on 21 metals, its reflectance near 633 nm missed the measured one by 4 percentage points in the median, but by 19 to 28 in copper, TiN and AuAl₂, and in an earlier test by 38 in VN."}, "notes": ["The spectrum is that of independent particles, without local fields or spin–orbit coupling. The free electrons' damping isn't calculated, but taken as 0.1 eV. The transitions between bands are smeared by 0.1 eV, and their lifetimes, which would smooth peaks and dips, are left out.", "A reflectance is a flat surface's at normal incidence, and the colour is that of its mirror reflection in daylight. They and ε are means over polarisations. The film is free-standing and has that mean ε, and the sunlight is AM1.5G. The sphere is far smaller than the wavelength, and a value for a range is a mean over photon energy. The dip is the lowest clear local minimum from 390 to 750 nm, and its place is only rough.", "The lowest plasmon is taken as the first energy at which ε₁ rises through zero with an ε₂ under 2, or under 5 if that zero is sharp. The strongest peak of energy loss can lie far higher. Over 8 eV ε₁ often grazes zero, so the plasmon can be many eV wide, and another zero could have counted. Its energy hasn't been tested against measurement.", "The remaining notes are on the crystal's structure and ground state.", "r²SCAN puts grey tin, the reference for Sn, about 0.1 eV per atom too far below white tin, the metal (against the real difference in Mehl et al., arXiv:2010.07168). So a metal's formation energy can be about 0.1 eV too high for each Sn atom, as our fit to measured intermetallics also finds, with a wide scatter. That changes its energy above the hull only where elemental Sn is a competing phase."], "structure": {"cell": {"a": 7.146, "c": 24.042}, "sites": [["In", "18f", -0.0076, 0.3462, 0.9278], ["Ga", "6c", 0, 0, 0.3303], ["Ga", "18f", 0.0005, 0.327, 0.1437], ["Sn", "3a", 0, 0, 0]], "relaxed_in": "r²SCAN", "starting_structure": "a calculated one from the Alexandria database"}, "values": {"unscreened_plasma_energy_of_free_electrons_eV": 7.12, "least_unscreened_plasma_energy_over_polarisations_eV": 6.89, "polarisation_of_plasmon_and_onset": "none, as they are those of the mean ε", "lowest_plasmon_eV": 12.38, "interband_onset_eV": null, "reflectance_percent": {"450 nm": 75, "550 nm": 80, "633 nm": 81, "650 nm": 80}, "permittivity_at_633_nm": {"ε1": -31, "ε2": 26}, "dip_in_reflectance": {"wavelength_nm": 410, "reflectance_percent": 71}, "interband_ε2": {"0.5 eV": 77, "0.75 eV": 56, "1 eV": 43, "1.25 eV": 45, "1.5 eV": 45, "2 eV": 23, "3 eV": 11, "5 eV": 2.5}, "plasmonic_quality_−ε1/ε2_at_633_nm": 1.2, "colour_CIELAB": {"L*": 92, "a*": -1, "b*": 4, "C*": 4}, "sunlight_absorbed_by_an_opaque_piece_percent": 20, "daylight_through_a_10_nm_film_percent": 15, "width_of_hyperbolic_range_eV": 0.0, "absorption_of_a_small_sphere_in_water_um2_per_um3": {"400 to 700 nm": 9.6, "700 to 1350 nm": 2.2}, "mean_interband_ε2_from_800_to_2500_nm": 51}, "ground_state": {"method": "r²SCAN", "program": "dft", "energy_above_hull_meV_per_atom": 80, "magnetic_order": "none"}, "notes_on_the_results": {"notes": ["The free electrons' plasma energy is 7.12 eV (7.2 across c and 6.9 along c). With the transitions between bands, the lowest plasmon lies at 12.38 eV, where the mean ε₁ rises through zero and ε₂, with the free electrons' part, is 0.17.", "The mean ε₂ of the transitions between bands is already over 1 at 0.3 eV, the lowest energy that is looked at, so no onset is given. A clear window, in which it stays under 1 just above the plasmon, is looked for only where the plasmon lies under 5 eV.", "At 633 nm, depending on the polarisation, it reflects 79% across c and 84% along c, a contrast of 5 points.", "The absorption of a small sphere of it in water has no strong, clear peak between 0.5 and 5 eV, but rises to 94 μm² per μm³ by 5 eV. The sphere's plasmon needs ε₁ near −3.5 and a small ε₂."]}, "run_times": {"this_property": ["r²SCAN single point with independent-particle optics (15 atoms, 196 k-points, 199 bands, k·p interpolation between the k-points): 41 s on 16 vCPUs (AMD EPYC)."]}}